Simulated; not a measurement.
{"material": "amorphous Si₆₂Ge₂₉Ca₉ oxide", "family": "silicate glasses and oxynitrides", "design": {"base": "Si", "second": "Ca", "second_percent": 9, "third": "Ge", "third_percent": 29, "fourth": null, "fourth_percent": 0, "nitrogen": 0}, "nominal_atomic_percent": {"Ca": 3.09, "Ge": 9.97, "O": 65.64, "Si": 21.31}, "method": "One cell of this glass, which learned potentials quenched from the melt and DFT then relaxed. One cell's values scatter about the glass's. Springs kept the hot anions from pairing. So fast a quench leaves more disorder than a real glass has, and the composition may really crystallise or unmix. VASP then calculated the cells in r²SCAN+rVV10 at one k-point, without spin. A cell counts as relaxed if no force is over 0.15 eV/Å. A learned potential proposes how the ions follow a strain or a field, and directions in which it slides are pinned. That can leave one cell's modulus a fifth too high. The moduli are Voigt's averages, an upper bound. Neighbours are counted within 1.32 times the cation's usual distance to its three nearest anions, and their means are over the cations. The mean bond length averages each kind of bond's median. The formation energy is from the elements' crystals and molecules, whose runs had their own cutoff and k-meshes, with no correction. The electrons' responses are plain r²SCAN's. The spectrum is of independent electrons on a finer mesh, with the empty bands raised by HSE06's shift. Tauc's line is fitted where α is 30,000 to 200,000 per cm, and no gap is given where it ends well below the cells' lowest transitions. The index is at 633 nm, from ε∞ in a finite field, with that spectrum's dispersion.", "check_against_measurements": {"summary": "Against measurements on dense films and bulk glasses of oxides and oxynitrides, this method's mean error, and its root-mean-square error in a change, were: density 1% low and 5% (45 cases); Young's modulus 18% low and 21% (29 cases); index 1% high and 3% (34 cases); dielectric constant κ 3% low and 37% (76 cases); Tauc gap 13% low and 23% (31 cases, and 1 with no value). Over amorphous materials of all sorts, they were 1% high and 2% for 50 bond lengths, and 1% high and 13% for 53 coordination numbers. No formation energy or thermal conductivity was compared.", "properties": {"density": {"bar": "met", "least_change_taken_as_resolved": "12%"}, "Young's modulus": {"bar": "missed, with an error in a change of 21% (23% among films), against a bar of 11% and 64% for predicting no change", "least_change_taken_as_resolved": "26%"}, "refractive index": {"bar": "missed, with an error in a change of 4.1% among films, against a bar of 3.5% and 19% for predicting no change", "least_change_taken_as_resolved": "7%"}, "dielectric constant κ": {"bar": "missed, with an error in a change of 37% (45% among films), against a bar of 15% and 90% for predicting no change", "least_change_taken_as_resolved": "57%"}, "Tauc gap": {"bar": "missed, with an error in a change of 23%, against a bar of 9% and 39% for predicting no change", "least_change_taken_as_resolved": "26%"}, "mean bond length": {"bar": "missed, with an error in a change of 2.7% among films, against a bar of 2% and 22% for predicting no change", "least_change_taken_as_resolved": "4%"}, "mean coordination number": {"bar": "missed, with an error in a change of 13% (15% among films), against a bar of 10% and 69% for predicting no change", "least_change_taken_as_resolved": "17%"}}}, "atoms_in_the_cell": {"Ca": 3, "Ge": 10, "O": 65, "Si": 21}, "density_g_per_cm3": 2.7, "youngs_modulus_gpa": 55.831, "mean_coordination": 4.206, "mean_bond_length_angstrom": 1.755, "formation_energy_ev_per_atom": -2.617, "static_dielectric_constant": 4.882, "refractive_index": 1.525, "tauc_gap_ev": 6.354, "bulk_modulus_gpa": 33.387, "shear_modulus_gpa": 22.857, "electronic_dielectric_constant": 2.296, "hse06_gap_between_levels_at_gamma_ev": 5.096, "failures": [], "structure_from_the_learned_potential": {"cubic_cell_side_angstrom": 11.555, "positions_angstrom": {"Ca": [[4.015, 8.36, 1.629], [4.428, 0.961, 0.782], [6.36, 10.675, 7.442]], "Ge": [[1.175, 3.737, 5.516], [4.13, 6.936, 9.559], [6.593, 2.79, 10.295], [7.059, 7.84, 10.534], [1.364, 10.939, 1.021], [3.683, 1.93, 4.264], [8.217, 1.77, 3.55], [10.629, 0.299, 10.715], [5.686, 6.332, 3.837], [0.171, 7.53, 9.729]], "O": [[0.164, 1.6, 10.292], [4.107, 9.389, 6.481], [5.52, 4.855, 4.747], [3.024, 0.361, 4.846], [2.12, 9.445, 0.563], [3.945, 1.916, 2.596], [0.44, 7.234, 4.637], [3.72, 9.551, 3.838], [5.826, 7.4, 9.382], [1.655, 8.309, 6.823], [7.313, 3.185, 3.913], [9.715, 1.772, 4.422], [0.198, 2.387, 6.018], [5.026, 7.507, 4.987], [7.992, 9.119, 9.771], [10.278, 8.025, 8.881], [1.183, 8.939, 9.772], [6.623, 1.489, 11.511], [9.403, 7.309, 1.795], [7.204, 0.354, 3.69], [7.39, 6.857, 3.823], [2.408, 3.206, 11.095], [3.467, 8.674, 8.864], [1.789, 11.11, 2.67], [2.571, 1.346, 9.321], [7.842, 5.288, 1.827], [4.868, 0.182, 8.528], [8.041, 6.482, 10.878], [10.427, 0.118, 6.302], [7.155, 9.444, 2.821], [3.393, 6.343, 8.044], [8.719, 10.105, 4.899], [6.951, 3.465, 6.535], [4.848, 2.932, 10.231], [2.703, 3.193, 4.987], [0.179, 6.22, 2.179], [0.947, 6.107, 9.089], [3.283, 10.664, 10.33], [7.43, 0.792, 6.685], [2.403, 10.745, 7.842], [9.137, 1.119, 10.957], [7.556, 3.969, 11.114], [4.104, 5.388, 10.492], [11.313, 7.355, 11.406], [1.362, 5.002, 6.721], [2.676, 4.017, 8.749], [0.429, 4.582, 4.2], [9.352, 2.484, 7.037], [8.571, 1.744, 1.84], [5.155, 2.211, 5.166], [6.472, 8.518, 0.47], [6.099, 9.975, 5.132], [10.778, 9.048, 6.083], [9.951, 5.153, 0.372], [5.154, 10.485, 1.386], [11.226, 11.053, 0.618], [3.483, 7.819, 11.01], [8.832, 9.858, 7.514], [7.404, 2.37, 8.863], [2.088, 0.85, 0.367], [7.787, 10.896, 0.783], [4.851, 6.543, 2.388], [10.29, 10.6, 9.563], [1.317, 9.799, 4.782], [9.755, 5.849, 3.862]], "Si": [[8.31, 5.184, 0.269], [10.631, 6.507, 1.019], [0.65, 8.552, 5.551], [7.735, 2.23, 7.265], [1.741, 1.791, 10.623], [3.537, 3.929, 10.125], [2.467, 10.648, 4.048], [7.336, 10.372, 4.13], [2.657, 9.159, 10.473], [9.704, 10.244, 6.169], [2.829, 9.229, 7.468], [9.393, 9.385, 8.983], [3.369, 11.545, 8.919], [10.282, 1.715, 5.959], [6.632, 9.904, 1.344], [2.073, 5.385, 8.108], [6.202, 3.438, 5.097], [4.74, 9.057, 5.039], [11.377, 5.993, 3.762], [8.042, 0.918, 0.564], [8.562, 6.348, 2.864]]}}, "structure_relaxed_by_dft": {"cubic_cell_side_angstrom": 11.505, "positions_angstrom": {"Ca": [[4.005, 8.298, 1.619], [4.392, 0.957, 0.777], [6.353, 10.648, 7.442]], "Ge": [[1.191, 3.711, 5.504], [4.127, 6.954, 9.49], [6.57, 2.729, 10.239], [7.053, 7.814, 10.482], [1.335, 10.928, 1.039], [3.682, 1.888, 4.296], [8.182, 1.771, 3.553], [10.576, 0.321, 10.649], [5.623, 6.269, 3.829], [0.193, 7.54, 9.688]], "O": [[0.14, 1.652, 10.254], [4.022, 9.354, 6.434], [5.46, 4.818, 4.787], [2.986, 0.341, 4.887], [2.142, 9.454, 0.591], [3.936, 1.85, 2.627], [0.437, 7.143, 4.637], [3.718, 9.535, 3.791], [5.819, 7.446, 9.309], [1.587, 8.266, 6.848], [7.276, 3.187, 3.923], [9.679, 1.767, 4.429], [0.226, 2.358, 6.021], [5.018, 7.489, 4.966], [7.99, 9.121, 9.769], [10.245, 8.004, 8.829], [1.172, 8.974, 9.761], [6.579, 1.477, 0.003], [9.352, 7.248, 1.776], [7.14, 0.366, 3.632], [7.334, 6.762, 3.778], [2.389, 3.262, 11.052], [3.437, 8.666, 8.829], [1.72, 11.108, 2.7], [2.549, 1.388, 9.292], [7.82, 5.202, 1.761], [4.83, 0.23, 8.432], [8.015, 6.429, 10.783], [10.412, 0.089, 6.279], [7.046, 9.383, 2.843], [3.418, 6.346, 7.959], [8.676, 10.083, 4.844], [6.945, 3.441, 6.549], [4.828, 2.923, 10.203], [2.734, 3.186, 5.001], [0.198, 6.187, 2.165], [0.999, 6.126, 9.06], [3.288, 10.671, 10.282], [7.441, 0.76, 6.559], [2.347, 10.734, 7.813], [9.065, 1.107, 10.897], [7.621, 3.9, 10.956], [4.137, 5.399, 10.416], [11.28, 7.362, 11.364], [1.345, 5.004, 6.684], [2.697, 4.025, 8.687], [0.435, 4.504, 4.163], [9.337, 2.442, 7.057], [8.567, 1.75, 1.845], [5.156, 2.161, 5.199], [6.471, 8.445, 0.491], [6.056, 9.962, 5.152], [10.691, 8.974, 6.016], [9.954, 5.121, 0.33], [5.117, 10.432, 1.333], [11.149, 11.005, 0.602], [3.473, 7.81, 10.967], [8.768, 9.81, 7.467], [7.32, 2.175, 8.815], [2.052, 0.895, 0.382], [7.776, 10.833, 0.823], [4.76, 6.456, 2.393], [10.267, 10.602, 9.454], [1.328, 9.688, 4.753], [9.709, 5.765, 3.82]], "Si": [[8.314, 5.126, 0.208], [10.604, 6.478, 1.003], [0.625, 8.47, 5.536], [7.72, 2.172, 7.227], [1.717, 1.844, 10.591], [3.538, 3.945, 10.078], [2.442, 10.6, 4.041], [7.271, 10.348, 4.12], [2.656, 9.167, 10.452], [9.647, 10.19, 6.125], [2.767, 9.215, 7.445], [9.363, 9.364, 8.932], [3.338, 0.038, 8.863], [10.262, 1.687, 5.958], [6.595, 9.847, 1.343], [2.093, 5.397, 8.05], [6.173, 3.415, 5.12], [4.707, 9.032, 5.02], [11.332, 5.919, 3.737], [8.01, 0.907, 0.59], [8.51, 6.26, 2.823]]}}, "run_times": ["melt and quench on the learned potential PET-MAD-S 1.6 (with VASP's single points, to correct its pressure), 6 runs (99 to 102 atoms): 7,404 to 17,343 s each on 4 vCPUs (AMD EPYC).", "r²SCAN+rVV10 relaxation in VASP, 6 runs (99 to 102 atoms): 667 to 1,685 s each on 16 vCPUs (AMD EPYC, Intel Xeon).", "r²SCAN response to a field in VASP, 4 runs (99 to 102 atoms): 1,419 to 3,426 s each on 16 vCPUs (AMD EPYC, Intel Xeon).", "r²SCAN+rVV10 force constants in VASP, 4 runs (99 to 102 atoms): 1,470 to 1,972 s each on 16 vCPUs (AMD EPYC).", "r²SCAN+rVV10 elastic constants in VASP, 6 runs (99 to 102 atoms): 1,557 to 3,550 s each on 16 vCPUs (AMD EPYC, Intel Xeon).", "HSE06 levels in VASP, 4 runs (99 to 102 atoms): 158 to 360 s each on 16 vCPUs (AMD EPYC).", "r²SCAN optical spectrum in VASP, 4 runs (99 to 102 atoms): 928 to 1,260 s each on 16 vCPUs (AMD EPYC).", "r²SCAN response to a field in VASP (again, by damped steps, as the Born charges had missed their sum rule) (99 atoms): 3,709 s on 16 vCPUs (AMD EPYC)."]}